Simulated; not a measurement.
{"formula": "Sr2NiPt3Al4", "space_group": "P-4m2", "property": "surface energy and work function", "of": {"face": "(1 0 1)", "terminations": ["2 Sr, with PtAl at 1.00 Å beneath it as cut", "NiAl, with PtAl at 0.49 Å beneath it as cut"]}, "method": {"name": "r²SCAN on a slab", "program": "dft", "known_error": "In our r²SCAN tests, work functions were 0.2 eV too low on average and up to 0.7 (37 faces of 16 crystals), and five elements' mean surface energies within 21% of measurement; compounds' are untested."}, "notes": ["The slab has no spin, so any moment that Ni would take up at the face is left out.", "The surface stress is rough: in our test on one face of a metal, it went from 0.8 to 1.9 N/m with the mesh and the thickness.", "The cut breaks 16.6 Sr–Al (3.34 to 3.42 Å), 10.4 Sr–Pt (3.28 to 3.34 Å), 6.2 Pt–Al (2.47 to 2.56 Å), 6.2 Sr–Ni (3.28 Å), 4.1 Al–Al (3.08 Å) and 2.1 Ni–Al (2.47 Å) bonds per nm², for the two new faces together.", "The slab's two sides differ, so its energy and stress are their means, and any pair of numbers is in the order of the terminations.", "The slab is bare and stoichiometric. A learned potential (PET-OMat) chose its cut and starting positions, from which r²SCAN relaxed it, with its middle held. A reconstruction may have been missed, and no other thickness was tried.", "The values leave out spin–orbit coupling."], "values": {"mean_surface_energy_J_per_m2": 1.2, "work_function_eV": [2.15, 4.42], "mean_tensile_surface_stress_averaged_over_directions_N_per_m": 0.8, "outer_atoms_move_out_from_slab_middle_A": [{"Sr": -0.09}, {"Ni": -0.58, "Al": -0.23}]}, "structure": {"cell": {"a": 4.36, "c": 10.163}, "sites": [["Sr", "2g", 0, 0.5, 0.2412], ["Ni", "1a", 0, 0, 0], ["Pt", "1b", 0.5, 0.5, 0], ["Pt", "2g", 0, 0.5, 0.6318], ["Al", "1c", 0.5, 0.5, 0.5], ["Al", "1d", 0, 0, 0.5], ["Al", "2g", 0, 0.5, 0.8855]], "relaxed_in": "r²SCAN", "starting_structure": "a calculated one from the Alexandria database", "slab": {"atoms": 30, "thickness_A": 12.0, "surface_cell": {"a": 4.36, "b": 11.06, "gamma": 90.0}}}, "ground_state": {"method": "r²SCAN", "program": "dft", "energy_above_hull_meV_per_atom": 52, "magnetic_order": "none"}, "notes_on_the_results": {"notes": ["Another cut of this face gives 1.17 J/m², as the mean of its two sides.", "Another cut of this face gives 1.19 J/m², as the mean of its two sides."]}, "run_times": {"this_property": ["The learned potential PET-OMat, first guess at the structure, which DFT may not use (10 atoms): 6 s on 4 vCPUs (Intel Xeon).", "The learned potential PET-OMat, screening and relaxations of candidate slabs, 3 runs (at most 112 atoms): from 24 s (1 face) to 3.9 min (13 faces) on 16 vCPUs (AMD EPYC), summing to 5.2 min.", "r²SCAN relaxation in a fixed cell, 6 runs (cell with vacuum): from 36 s (20 atoms, 81 k-points, 4 steps) to 3.5 min (60 atoms, 20 k-points, 5 steps) on 16 vCPUs, summing to 11 min.", "r²SCAN single point, 11 runs: from 15 s (10 atoms, 1,183 k-points) to 2.8 min (60 atoms, 35 k-points, cell with vacuum) on 16 vCPUs, summing to 13 min.", "Together these used 7.6 vCPU-hours.", "These runs were for 6 cuts of its faces together."]}}